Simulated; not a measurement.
{"material": "amorphous Hf₅₇Al₄₃ oxynitride with 23% N", "family": "amorphous high-κ oxides", "design": {"base": "Hf", "second": "Al", "second_percent": 43, "third": null, "third_percent": 0, "fourth": null, "fourth_percent": 0, "nitrogen": 23}, "nominal_atomic_percent": {"Al": 16.53, "Hf": 21.92, "N": 14.16, "O": 47.39}, "method": "One cell of this glass, which learned potentials quenched from the melt and DFT then relaxed. One cell's values scatter about the glass's. Springs kept the hot anions from pairing. So fast a quench leaves more disorder than a real glass has, and the composition may really crystallise or unmix. VASP then calculated the cells in r²SCAN+rVV10 at one k-point, without spin. A cell counts as relaxed if no force is over 0.15 eV/Å. A learned potential proposes how the ions follow a strain or a field, and directions in which it slides are pinned. That can leave one cell's modulus a fifth too high. The moduli are Voigt's averages, an upper bound. Neighbours are counted within 1.32 times the cation's usual distance to its three nearest anions, and their means are over the cations. The mean bond length averages each kind of bond's median. The formation energy is from the elements' crystals and molecules, whose runs had their own cutoff and k-meshes, with no correction. The electrons' responses are plain r²SCAN's. The spectrum is of independent electrons on a finer mesh, with the empty bands raised by HSE06's shift. Tauc's line is fitted where α is 30,000 to 200,000 per cm, and no gap is given where it ends well below the cells' lowest transitions. The index is at 633 nm, from ε∞ in a finite field, with that spectrum's dispersion.", "check_against_measurements": {"summary": "Against measurements on dense films and bulk glasses of oxides and oxynitrides, this method's mean error, and its root-mean-square error in a change, were: density 1% low and 5% (45 cases); Young's modulus 18% low and 21% (29 cases); index 1% high and 3% (34 cases); dielectric constant κ 3% low and 37% (76 cases); Tauc gap 13% low and 23% (31 cases, and 1 with no value). Over amorphous materials of all sorts, they were 1% high and 2% for 50 bond lengths, and 1% high and 13% for 53 coordination numbers. No formation energy or thermal conductivity was compared.", "properties": {"density": {"bar": "met", "least_change_taken_as_resolved": "12%"}, "Young's modulus": {"bar": "missed, with an error in a change of 21% (23% among films), against a bar of 11% and 64% for predicting no change", "least_change_taken_as_resolved": "26%"}, "refractive index": {"bar": "missed, with an error in a change of 4.1% among films, against a bar of 3.5% and 19% for predicting no change", "least_change_taken_as_resolved": "7%"}, "dielectric constant κ": {"bar": "missed, with an error in a change of 37% (45% among films), against a bar of 15% and 90% for predicting no change", "least_change_taken_as_resolved": "57%"}, "Tauc gap": {"bar": "missed, with an error in a change of 23%, against a bar of 9% and 39% for predicting no change", "least_change_taken_as_resolved": "26%"}, "mean bond length": {"bar": "missed, with an error in a change of 2.7% among films, against a bar of 2% and 22% for predicting no change", "least_change_taken_as_resolved": "4%"}, "mean coordination number": {"bar": "missed, with an error in a change of 13% (15% among films), against a bar of 10% and 69% for predicting no change", "least_change_taken_as_resolved": "17%"}}}, "atoms_in_the_cell": {"Al": 16, "Hf": 22, "N": 14, "O": 47}, "density_g_per_cm3": 7.459, "youngs_modulus_gpa": 162.385, "mean_coordination": 5.395, "mean_bond_length_angstrom": 2.017, "formation_energy_ev_per_atom": -3.037, "static_dielectric_constant": 18.367, "refractive_index": 2.099, "tauc_gap_ev": 3.945, "bulk_modulus_gpa": 136.189, "shear_modulus_gpa": 62.395, "electronic_dielectric_constant": 4.241, "hse06_gap_between_levels_at_gamma_ev": 3.924, "failures": [], "structure_from_the_learned_potential": {"cubic_cell_side_angstrom": 10.589, "positions_angstrom": {"Al": [[5.415, 5.655, 8.593], [2.718, 7.015, 8.057], [4.747, 9.03, 6.269], [2.426, 7.384, 5.216], [6.274, 4.731, 0.86], [7.576, 7.147, 2.323], [5.571, 2.34, 2.564], [0.496, 3.313, 4.798], [9.939, 3.71, 7.355], [7.873, 0.442, 2.953], [10.177, 6.412, 5.48], [7.713, 8.714, 5.689], [4.738, 2.63, 9.875], [1.678, 0.145, 4.109], [4.112, 1.349, 5.122], [2.203, 0.761, 9.684]], "Hf": [[0.585, 7.359, 10.2], [8.278, 3.952, 3.704], [4.93, 9.648, 3.201], [8.404, 2.174, 10.165], [4.439, 6.619, 3.236], [10.304, 1.539, 2.017], [10.065, 8.911, 3.764], [2.766, 2.149, 2.082], [6.895, 5.933, 5.922], [2.135, 9.584, 1.397], [6.955, 0.025, 8.268], [1.255, 9.391, 6.824], [6.63, 3.156, 7.23], [8.364, 5.798, 9.655], [3.439, 5.705, 0.171], [0.7, 4.094, 10.067], [1.074, 5.774, 2.485], [8.839, 0.906, 5.629], [8.836, 9.489, 0.182], [4.795, 8.875, 9.941], [3.73, 4.544, 5.537], [2.253, 2.12, 7.29]], "N": [[7.167, 5.843, 8.05], [4.284, 7.041, 9.199], [0.461, 10.216, 2.694], [2.03, 7.232, 1.249], [1.666, 1.12, 0.817], [5.006, 4.457, 9.945], [3.195, 0.2, 2.944], [3.237, 2.115, 9.046], [7.481, 3.952, 5.577], [2.615, 5.852, 3.947], [10.105, 2.77, 0.376], [8.185, 9.788, 4.285], [8.532, 0.674, 1.252], [8.817, 1.849, 3.725]], "O": [[4.015, 8.205, 4.452], [8.486, 2.943, 8.122], [8.823, 8.366, 2.001], [10.503, 6.883, 3.744], [5.187, 4.807, 7.024], [1.63, 8.952, 4.61], [2.039, 3.483, 5.674], [0.329, 9.27, 0.214], [1.954, 5.769, 9.335], [10.457, 10.233, 5.562], [4.275, 8.819, 1.404], [9.172, 7.663, 9.767], [1.371, 0.392, 8.12], [4.806, 5.482, 1.678], [5.306, 5.529, 4.586], [4.298, 2.597, 3.786], [8.196, 9.742, 6.987], [6.998, 1.303, 6.572], [6.122, 7.931, 2.948], [5.034, 10.44, 5.188], [2.485, 0.695, 5.683], [6.754, 9.399, 10.083], [8.731, 0.337, 9.245], [4.348, 2.546, 6.417], [10.383, 4.154, 3.318], [7.872, 5.909, 3.549], [6.724, 3.618, 2.342], [3.12, 8.509, 6.777], [1.249, 2.039, 3.567], [0.835, 3.192, 8.231], [10.269, 2.296, 6.084], [6.238, 1.856, 9.161], [1.379, 8.134, 8.522], [0.798, 7.387, 6.214], [10.445, 5.657, 0.638], [6.135, 0.693, 2.781], [6.15, 7.962, 6.007], [8.612, 7.181, 5.759], [3.059, 9.863, 10.077], [4.599, 2.293, 1.085], [2.999, 6.076, 6.574], [9.956, 5.044, 8.722], [2.168, 4.231, 1.151], [5.183, 9.657, 7.974], [7.624, 4.015, 10.499], [10.22, 4.728, 5.869], [7.186, 6.309, 0.803]]}}, "structure_relaxed_by_dft": {"cubic_cell_side_angstrom": 10.571, "positions_angstrom": {"Al": [[5.419, 5.655, 8.571], [2.714, 7.007, 8.033], [4.729, 9.02, 6.268], [2.415, 7.361, 5.206], [6.271, 4.72, 0.865], [7.571, 7.131, 2.329], [5.563, 2.351, 2.566], [0.499, 3.288, 4.786], [9.906, 3.711, 7.329], [7.863, 0.459, 2.949], [10.144, 6.399, 5.452], [7.684, 8.702, 5.675], [4.719, 2.639, 9.868], [1.69, 0.143, 4.093], [4.108, 1.355, 5.121], [2.192, 0.773, 9.675]], "Hf": [[0.579, 7.337, 10.169], [8.27, 3.939, 3.716], [4.951, 9.636, 3.216], [8.398, 2.162, 10.143], [4.406, 6.641, 3.202], [10.296, 1.562, 2.02], [10.047, 8.903, 3.777], [2.765, 2.158, 2.078], [6.874, 5.927, 5.893], [2.139, 9.56, 1.401], [6.928, 0.019, 8.264], [1.249, 9.374, 6.808], [6.592, 3.159, 7.233], [8.36, 5.77, 9.64], [3.446, 5.708, 0.167], [0.744, 4.06, 10.02], [1.052, 5.744, 2.468], [8.808, 0.902, 5.643], [8.822, 9.464, 0.181], [4.794, 8.856, 9.943], [3.736, 4.54, 5.509], [2.236, 2.121, 7.266]], "N": [[7.169, 5.813, 8.024], [4.278, 7.032, 9.176], [0.451, 10.206, 2.701], [2.044, 7.206, 1.225], [1.66, 1.116, 0.828], [5.019, 4.46, 9.922], [3.204, 0.189, 2.932], [3.193, 2.165, 9.051], [7.43, 3.928, 5.566], [2.604, 5.836, 3.93], [10.105, 2.759, 0.355], [8.15, 9.795, 4.282], [8.529, 0.687, 1.251], [8.806, 1.856, 3.735]], "O": [[4.0, 8.207, 4.453], [8.475, 2.935, 8.102], [8.808, 8.358, 2.005], [10.489, 6.865, 3.722], [5.179, 4.826, 6.994], [1.623, 8.938, 4.604], [2.035, 3.484, 5.658], [0.333, 9.239, 0.228], [1.965, 5.755, 9.304], [10.417, 10.199, 5.573], [4.264, 8.75, 1.432], [9.15, 7.646, 9.749], [1.382, 0.387, 8.108], [4.807, 5.466, 1.676], [5.285, 5.544, 4.553], [4.287, 2.605, 3.788], [8.164, 9.723, 6.978], [6.977, 1.304, 6.584], [6.125, 7.918, 2.96], [5.03, 10.433, 5.197], [2.483, 0.689, 5.669], [6.743, 9.376, 10.09], [8.71, 0.32, 9.232], [4.345, 2.552, 6.416], [10.395, 4.115, 3.277], [7.876, 5.9, 3.563], [6.722, 3.62, 2.346], [3.112, 8.493, 6.77], [1.258, 2.02, 3.576], [0.819, 3.191, 8.184], [10.268, 2.277, 6.078], [6.215, 1.848, 9.157], [1.378, 8.122, 8.504], [0.791, 7.36, 6.193], [10.433, 5.627, 0.617], [6.126, 0.709, 2.785], [6.125, 7.945, 6.008], [8.594, 7.181, 5.745], [3.082, 9.879, 10.078], [4.596, 2.294, 1.087], [2.994, 6.072, 6.55], [9.956, 5.039, 8.694], [2.185, 4.212, 1.139], [5.158, 9.634, 7.974], [7.617, 3.999, 10.488], [10.16, 4.706, 5.812], [7.186, 6.296, 0.809]]}}, "run_times": ["melt and quench on the learned potential PET-MAD-S 1.6 (with VASP's single points, to correct its pressure), 6 runs (96 to 104 atoms): 4,030 to 7,726 s each on 4 vCPUs (AMD EPYC, Intel Xeon).", "r²SCAN+rVV10 relaxation in VASP, 6 runs (96 to 104 atoms): 230 to 522 s each on 16 vCPUs (AMD EPYC, Intel Xeon).", "r²SCAN response to a field in VASP, 4 runs (96 to 104 atoms): 817 to 2,338 s each on 16 vCPUs (AMD EPYC, Intel Xeon).", "r²SCAN+rVV10 force constants in VASP, 4 runs (96 to 104 atoms): 442 to 661 s each on 16 vCPUs (AMD EPYC, Intel Xeon).", "r²SCAN+rVV10 elastic constants in VASP, 6 runs (96 to 104 atoms): 572 to 2,101 s each on 16 vCPUs (AMD EPYC, Intel Xeon).", "HSE06 levels in VASP, 4 runs (96 to 104 atoms): 149 to 360 s each on 16 vCPUs (AMD EPYC).", "r²SCAN optical spectrum in VASP, 4 runs (96 to 104 atoms): 556 to 817 s each on 16 vCPUs (AMD EPYC, Intel Xeon)."]}